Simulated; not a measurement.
{"formula": "C12H16CdN2O8", "space_group": "C2/m", "property": "band gap", "method": {"name": "HSE06, without phonons or spin–orbit coupling, but for the values that name the coupling", "program": "dft", "known_error": "In our tests on crystals of molecules or rare-gas atoms, HSE06's gap was 2 to 4.6 eV narrower than our G₀W₀'s and 3.8 narrower than one measured band gap, though 0.3 above one edge of absorption."}, "notes": ["Coordinates of k are in the reciprocal axes of the conventional cell."], "values": {"band_gap_eV": 4.88, "gap_type": "indirect", "valence_top_at": "zone-boundary point k = (0.5, 0.5, −0.5)", "conduction_bottom_at": "zone-boundary point k = (1, 0, 0)", "least_direct_gap_eV": 4.92, "least_direct_gap_at": "zone-boundary point k = (1, 0, 0)", "band_gap_with_spin_orbit_eV": 4.87}, "structure": {"cell": {"a": 14.27, "b": 6.737, "c": 8.45, "beta": 116.67}, "sites": [["N", "4i", 0.1595, 0, 0.251], ["H", "4i", 0.0839, 0, 0.4105], ["H", "4i", 0.2485, 0, 0.1138], ["H", "4i", 0.4189, 0, 0.3828], ["H", "4i", 0.4193, 0, 0.6831], ["H", "8j", 0.1032, 0.1689, 0.8214], ["H", "8j", 0.1056, 0.33, 0.9596], ["Cd", "2a", 0, 0, 0], ["C", "4i", 0.1594, 0, 0.4089], ["C", "4i", 0.2446, 0, 0.7395], ["C", "4i", 0.2512, 0, 0.5674], ["C", "4i", 0.2518, 0, 0.245], ["C", "4i", 0.347, 0, 0.3964], ["C", "4i", 0.347, 0, 0.5609], ["O", "4i", 0.154, 0, 0.7305], ["O", "4i", 0.3293, 0, 0.8802], ["O", "8j", 0.0597, 0.238, 0.8672]], "relaxed_in": "r²SCAN+rVV10", "starting_structure": "a measured one from the Crystallography Open Database"}, "ground_state": {"method": "r²SCAN+rVV10", "program": "dft", "energy_above_hull_meV_per_atom": 139, "band_gap_eV": 3.66, "magnetic_order": "none"}, "notes_on_the_results": {"notes": ["The gap with spin–orbit coupling is HSE06's, less the 0.01 eV that the coupling takes from the gap in r²SCAN on this structure.", "The remaining notes are on the crystal's structure and ground state.", "Its volume ends 6% smaller than in the measured structure from which it began. The calculation leaves out thermal and zero-point expansion."]}, "run_times": {"this_property": ["HSE06 single point with band energies (39 atoms, 16 k-points, bands at 3 k-points): 28 s on 16 vCPUs (Intel Xeon).", "r²SCAN single point (39 atoms, 30 k-points): 8 s on 4 vCPUs (AMD EPYC).", "r²SCAN single point (39 atoms, 120 k-points): 7 s on 16 vCPUs (AMD EPYC).", "r²SCAN single point with band energies, 3 runs (39 atoms, 30 k-points): from 7 s (bands at 15 k-points) to 15 s (bands at 76 k-points) on 16 vCPUs (Intel Xeon), summing to 33 s.", "r²SCAN+SOC single point with band energies (39 atoms, 30 k-points, with a search for the band edges over many further k-points): 21 s on 16 vCPUs (AMD EPYC).", "Together these used 24 vCPU-minutes.", "Of these, the runs added for a study of the band edges with spin–orbit coupling (methods run: r²SCAN, r²SCAN+SOC) used 17 vCPU-minutes.", "A calculation may also rest on runs that weren't added for it."]}}